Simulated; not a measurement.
{"material": "amorphous SiO₂/largely crystalline HfO₂ with an oxide layer of 75% Ge and 25% B", "family": "dipole layers between amorphous silica and largely crystalline hafnia", "design": {"dopant": "Ge", "codopant": "B", "share": 25}, "added_cations_1e14_per_cm2": {"B": 1.81, "Ge": 5.44}, "method": "Learned potentials made this structure. NEP89 quenched the two films, and PET-MAD relaxed them, and then, with every mass set to 25 u, melted the middle of the stack at 5000 K, held it at 3200 K for 4.5 ps, cooled it to 1400 K in 9 ps and then to 100 K, and relaxed it. r²SCAN at 500 eV (PAW, Γ point, dipole correction) then relaxed it for up to 12 steps, towards 0.12 eV/Å. Atoms tagged 0 stayed where the potentials put them, and those tagged 2 moved as one body. The undoped stacks' and crystalline oxides' values were calculated beforehand in the DFT code, with the same PAW files. A threshold shift is the vacuum step of a blank, which is the same stack with a layer of HfO₂, less this stack's.", "check_against_measurements": "This method missed its check: for six elements, differences between mean shifts were 0.32 V off, where 0.25 was allowed and predicting no change gives 0.44. That supports a large change's direction, and not its size. The other quantities are unchecked. No measured shift was compared for B. No measured shift was compared for Ge.", "limits": "There is no silicon channel, gate metal or fixed charge, and the layer was put at the interface by hand. The potentials have no explicit long-range electrostatics. PET-MAD's energies favour large dipoles more than r²SCAN's do, so it probably exaggerates differences between layers. The slab's free faces can set its gap. The melt's height is fixed by an assumed volume for each oxide, which the added thickness mostly repeats.", "note": "This is one small glass. Its step scatters from glass to glass by 0.6 to 1.2 V, depending on the layer, so only the mean of many is a prediction. A state's shares are as the DFT code divides it among the atoms, and another division would give other shares.", "zero_of_the_shifts": "The blank only adds HfO₂ to HfO₂, which should shift nothing, yet its vacuum step lies 0.26 ± 0.05 V from that of the stack with no layer, for an unknown cause. So the zero of these shifts is unsure by about that much, and those from the blank were mostly more negative than the measured ones. This layer's mean shift is negative from the blank and positive from the stack with no layer, so the calculation doesn't show which way it moves a threshold.", "threshold_shift_of_all_cells_V": {"mean": -0.161, "standard_error": 0.087, "cells": 124, "mean_from_the_stack_with_no_layer": 0.099}, "r2SCAN": {"vacuum_step_hafnia_less_silica_eV": 0.265, "slab_gap_eV": 2.947, "highest_filled_state_shares": {"O": 0.96, "Si": 0.0, "Hf": 0.04, "B": 0.0, "Ge": 0.0}, "lowest_empty_state_shares": {"O": 0.58, "Si": 0.09, "Hf": 0.03, "B": 0.0, "Ge": 0.3}, "threshold_shift_V": -1.887, "largest_force_left_eV_per_angstrom": 0.116, "dopants": {"B": {"effective_coordination_number": 2.95, "oxygen_bond_angstrom": 1.371, "share_of_its_oxygens_on_Si": 0.17, "share_of_its_oxygens_on_Hf": 0.5}, "Ge": {"effective_coordination_number": 4.04, "oxygen_bond_angstrom": 1.769, "share_of_its_oxygens_on_Si": 0.23, "share_of_its_oxygens_on_Hf": 0.59}}, "Si_O_Si_bridges": 44, "oxygens_on_one_Si": 8, "O_O_bonds": 0}, "structure_from_the_learned_potentials": {"cell_angstrom": [10.5, 10.5, 29.0], "elements": "O Si O Si O O O Si Si Si Si O O O O O O O Si O O O O O O O O Si Si O O O Si Si Si Si O O O O O Si O Si Si O O Si O O O Si Si Si O O Si O O O O O O O O O O Si Si O O Si O O O O Hf O Hf O Hf O O O O O O O Hf O O O O Hf O Hf Hf Hf Hf Hf O O O O O O O O Hf Hf O O O O O O O O Hf Hf O O Hf O Hf O O Hf O Hf O Hf O O Hf O Hf O Hf Hf O Hf O O O O B O Ge O O B Ge Ge Ge Ge Ge O O O O O O O O O O", "tags": "11100011011101111000110011011101001011001111000111100000000100000100000112211211111112122112122122112222121111211122211212222222211211212212112211111111111111111111111", "positions_angstrom": [[8.964, 7.219, 11.952], [3.272, 2.775, 12.072], [6.337, 2.36, 9.924], [8.991, 2.382, 6.398], [5.299, 9.043, 7.298], [9.316, 6.219, 5.312], [10.479, 4.249, 17.977], [8.665, 0.872, 11.577], [4.609, 7.704, 7.88], [0.323, 2.71, 12.589], [6.122, 2.469, 11.553], [2.365, 0.085, 10.745], [9.418, 9.768, 7.66], [2.879, 10.338, 13.43], [7.008, 5.488, 9.739], [0.189, 3.933, 11.54], [4.334, 5.057, 9.748], [3.86, 3.095, 8.186], [1.38, 1.75, 6.757], [6.755, 5.609, 5.305], [3.431, 4.233, 12.726], [4.586, 7.822, 9.456], [10.026, 8.776, 5.311], [5.055, 3.831, 6.046], [6.055, 4.081, 11.715], [8.638, 1.102, 9.975], [8.08, 2.36, 7.752], [5.708, 5.251, 10.656], [0.569, 5.017, 10.424], [1.226, 6.34, 11.097], [10.437, 7.407, 7.51], [7.369, 1.65, 12.212], [5.292, 5.45, 5.978], [2.692, 6.386, 6.329], [2.782, 1.119, 9.505], [8.342, 5.941, 8.938], [5.474, 6.557, 11.676], [9.721, 5.461, 9.65], [0.071, 2.704, 6.671], [8.96, 0.892, 5.694], [1.741, 4.388, 9.531], [3.203, 9.91, 11.942], [8.622, 5.043, 16.081], [9.719, 8.586, 11.539], [9.948, 10.167, 6.162], [8.339, 5.241, 7.497], [8.464, 3.611, 5.479], [7.446, 1.578, 9.012], [8.691, 9.784, 11.893], [0.64, 8.592, 12.361], [4.715, 1.95, 12.24], [4.161, 2.634, 6.664], [5.199, 0.071, 7.812], [8.218, 5.172, 5.878], [0.951, 0.298, 6.159], [2.693, 2.35, 5.992], [10.4, 7.28, 5.879], [2.547, 5.174, 7.422], [3.906, 0.121, 8.791], [10.194, 8.682, 9.977], [8.208, 7.57, 8.779], [5.4, 6.366, 7.345], [3.919, 6.022, 5.295], [6.625, 0.3, 8.52], [1.715, 1.569, 8.321], [3.079, 2.433, 10.455], [4.995, 1.237, 6.686], [9.597, 8.398, 8.51], [3.162, 4.442, 8.75], [3.12, 7.67, 7.223], [1.366, 6.71, 5.478], [1.66, 7.324, 12.265], [5.168, 5.506, 14.913], [1.816, 9.726, 23.701], [1.816, 6.228, 23.705], [6.936, 9.718, 17.758], [1.242, 4.518, 19.588], [1.814, 2.726, 23.701], [6.213, 0.796, 19.164], [0.405, 6.209, 19.908], [3.882, 3.132, 17.756], [2.919, 4.864, 18.65], [7.188, 6.594, 17.413], [5.878, 9.602, 20.045], [2.903, 6.52, 16.102], [4.221, 4.478, 21.691], [10.038, 9.562, 17.392], [9.47, 4.484, 21.69], [2.966, 7.977, 23.276], [8.064, 1.212, 19.17], [0.775, 10.018, 19.957], [9.474, 7.976, 21.692], [10.486, 6.926, 17.194], [2.963, 0.977, 23.274], [6.741, 0.979, 21.888], [10.086, 3.812, 15.668], [0.38, 9.726, 22.172], [5.631, 6.228, 22.176], [0.928, 7.007, 15.392], [0.146, 8.37, 18.812], [9.467, 0.983, 21.689], [1.496, 4.478, 21.887], [9.507, 9.73, 23.64], [9.505, 2.731, 23.641], [8.706, 7.61, 19.113], [9.508, 6.228, 23.647], [0.679, 0.929, 15.236], [7.8, 6.004, 13.605], [3.394, 6.8, 17.943], [8.96, 5.9, 18.012], [6.745, 4.48, 21.885], [2.748, 2.091, 19.176], [6.841, 8.182, 15.189], [9.15, 2.183, 16.623], [4.217, 0.978, 21.691], [7.068, 6.228, 23.704], [4.258, 9.729, 23.649], [0.364, 2.649, 20.069], [3.3, 5.0, 14.632], [8.212, 0.979, 23.273], [3.368, 3.478, 15.961], [4.258, 6.226, 23.644], [8.217, 7.977, 23.275], [1.5, 7.978, 21.885], [2.963, 4.476, 23.275], [7.064, 2.73, 23.702], [6.748, 7.977, 21.887], [5.627, 2.729, 22.175], [7.066, 9.727, 23.702], [9.31, 2.555, 18.629], [5.419, 4.369, 17.854], [5.628, 9.727, 22.176], [2.069, 8.021, 18.53], [8.469, 10.481, 15.392], [0.378, 2.728, 22.172], [5.752, 2.785, 19.912], [8.215, 4.479, 23.275], [1.492, 0.977, 21.884], [6.908, 6.226, 15.352], [0.38, 6.229, 22.175], [4.959, 7.869, 17.96], [6.62, 7.943, 18.985], [4.222, 7.984, 21.694], [4.254, 2.728, 23.644], [8.035, 4.225, 18.98], [3.285, 0.592, 16.15], [8.874, 6.724, 13.261], [1.153, 4.904, 15.28], [7.028, 9.692, 15.984], [2.16, 6.646, 13.608], [6.029, 6.08, 19.949], [4.638, 0.605, 16.342], [2.11, 10.423, 15.017], [1.343, 1.108, 19.476], [9.881, 0.472, 16.386], [6.302, 4.422, 19.377], [4.746, 7.993, 11.133], [1.885, 2.27, 12.797], [5.538, 0.057, 15.515], [0.412, 1.357, 17.98], [10.1, 1.387, 12.044], [9.873, 6.987, 14.164], [2.992, 8.201, 11.716], [1.583, 8.862, 15.413], [5.033, 1.334, 17.502], [4.841, 9.666, 11.654], [9.976, 3.156, 13.873]]}, "structure_after_r2SCAN": {"cell_angstrom": [10.5, 10.5, 29.0], "elements": "O Si O Si O O O Si Si Si Si O O O O O O O Si O O O O O O O O Si Si O O O Si Si Si Si O O O O O Si O Si Si O O Si O O O Si Si Si O O Si O O O O O O O O O O Si Si O O Si O O O O Hf O Hf O Hf O O O O O O O Hf O O O O Hf O Hf Hf Hf Hf Hf O O O O O O O O Hf Hf O O O O O O O O Hf Hf O O Hf O Hf O O Hf O Hf O Hf O O Hf O Hf O Hf Hf O Hf O O O O B O Ge O O B Ge Ge Ge Ge Ge O O O O O O O O O O", "tags": "11100011011101111000110011011101001011001111000111100000000100000100000112211211111112122112122122112222121111211122211212222222211211212212112211111111111111111111111", "positions_angstrom": [[8.941, 7.173, 11.905], [3.287, 2.747, 12.052], [6.353, 2.359, 9.92], [8.991, 2.382, 6.398], [5.299, 9.043, 7.298], [9.316, 6.219, 5.312], [10.461, 4.097, 17.916], [8.676, 0.83, 11.562], [4.609, 7.704, 7.88], [0.331, 2.634, 12.552], [6.141, 2.458, 11.55], [2.315, 0.037, 10.708], [9.418, 9.768, 7.66], [2.831, 10.291, 13.388], [7.004, 5.485, 9.727], [0.163, 3.826, 11.47], [4.336, 5.048, 9.747], [3.86, 3.095, 8.186], [1.38, 1.75, 6.757], [6.755, 5.609, 5.305], [3.43, 4.214, 12.667], [4.568, 7.803, 9.451], [10.026, 8.776, 5.311], [5.055, 3.831, 6.046], [6.076, 4.068, 11.705], [8.65, 1.083, 9.961], [8.08, 2.36, 7.752], [5.713, 5.236, 10.655], [0.549, 4.961, 10.412], [1.176, 6.274, 11.117], [10.437, 7.407, 7.51], [7.396, 1.636, 12.195], [5.292, 5.45, 5.978], [2.692, 6.386, 6.329], [2.767, 1.09, 9.503], [8.342, 5.941, 8.938], [5.473, 6.544, 11.663], [9.714, 5.43, 9.631], [0.071, 2.704, 6.671], [8.96, 0.892, 5.694], [1.745, 4.368, 9.523], [3.139, 9.85, 11.908], [8.63, 4.9, 16.005], [9.702, 8.545, 11.53], [9.948, 10.167, 6.162], [8.339, 5.241, 7.497], [8.464, 3.611, 5.479], [7.455, 1.571, 9.013], [8.661, 9.739, 11.861], [0.619, 8.545, 12.359], [4.735, 1.938, 12.227], [4.161, 2.634, 6.664], [5.199, 0.071, 7.812], [8.218, 5.172, 5.878], [0.951, 0.298, 6.159], [2.693, 2.35, 5.992], [10.4, 7.28, 5.879], [2.547, 5.174, 7.422], [3.906, 0.121, 8.791], [10.2, 8.662, 9.972], [8.208, 7.57, 8.779], [5.4, 6.366, 7.345], [3.919, 6.022, 5.295], [6.625, 0.3, 8.52], [1.715, 1.569, 8.321], [3.087, 2.392, 10.444], [4.995, 1.237, 6.686], [9.597, 8.398, 8.51], [3.162, 4.442, 8.75], [3.12, 7.67, 7.223], [1.366, 6.71, 5.478], [1.625, 7.264, 12.272], [5.164, 5.388, 14.884], [1.789, 9.564, 23.614], [1.79, 6.066, 23.618], [6.921, 9.556, 17.697], [1.245, 4.351, 19.515], [1.788, 2.564, 23.615], [6.193, 0.634, 19.105], [0.407, 6.041, 19.826], [3.876, 2.972, 17.666], [2.904, 4.698, 18.562], [7.173, 6.446, 17.345], [5.865, 9.441, 19.973], [2.889, 6.409, 16.066], [4.194, 4.316, 21.605], [10.027, 9.386, 17.356], [9.444, 4.322, 21.604], [2.94, 7.815, 23.19], [8.037, 1.062, 19.1], [0.756, 9.862, 19.877], [9.448, 7.814, 21.605], [10.465, 6.774, 17.146], [2.937, 0.814, 23.187], [6.715, 0.817, 21.801], [10.099, 3.668, 15.65], [0.354, 9.564, 22.085], [5.605, 6.066, 22.089], [0.91, 6.894, 15.373], [0.139, 8.191, 18.78], [9.441, 0.821, 21.602], [1.469, 4.316, 21.8], [9.48, 9.568, 23.553], [9.478, 2.568, 23.555], [8.684, 7.436, 19.059], [9.482, 6.066, 23.56], [0.661, 0.814, 15.215], [7.809, 5.87, 13.521], [3.393, 6.656, 17.91], [8.936, 5.745, 17.956], [6.719, 4.317, 21.799], [2.731, 1.92, 19.065], [6.883, 8.035, 15.121], [9.106, 2.052, 16.59], [4.19, 0.816, 21.605], [7.041, 6.066, 23.618], [4.231, 9.567, 23.562], [0.357, 2.479, 19.981], [3.294, 4.904, 14.62], [8.186, 0.816, 23.186], [3.364, 3.335, 15.872], [4.231, 6.063, 23.558], [8.19, 7.815, 23.189], [1.474, 7.815, 21.799], [2.937, 4.314, 23.189], [7.038, 2.568, 23.616], [6.721, 7.814, 21.801], [5.601, 2.567, 22.088], [7.04, 9.564, 23.615], [9.27, 2.413, 18.584], [5.415, 4.197, 17.762], [5.602, 9.565, 22.09], [2.067, 7.891, 18.454], [8.487, 10.338, 15.37], [0.352, 2.566, 22.086], [5.713, 2.626, 19.831], [8.188, 4.316, 23.188], [1.466, 0.815, 21.798], [6.926, 6.082, 15.296], [0.354, 6.067, 22.089], [4.946, 7.732, 17.904], [6.608, 7.791, 18.935], [4.196, 7.821, 21.608], [4.228, 2.565, 23.557], [8.003, 4.069, 18.913], [3.289, 0.457, 16.118], [8.876, 6.611, 13.198], [1.147, 4.795, 15.244], [7.036, 9.547, 15.927], [2.166, 6.574, 13.587], [5.978, 5.915, 19.862], [4.651, 0.452, 16.28], [2.093, 10.319, 14.995], [1.321, 0.95, 19.392], [9.881, 0.336, 16.393], [6.267, 4.258, 19.304], [4.711, 7.961, 11.13], [1.901, 2.236, 12.773], [5.53, -0.12, 15.445], [0.382, 1.208, 17.899], [10.133, 1.291, 12.018], [9.893, 6.852, 14.084], [2.948, 8.139, 11.68], [1.576, 8.744, 15.35], [5.064, 1.193, 17.418], [4.778, 9.636, 11.623], [9.984, 3.075, 13.828]]}, "run_times": ["melt and quench of 2 cells with the learned potential PET-MAD, 64 runs (167 atoms): 2,628 to 5,734 s each on 4 vCPUs (AMD EPYC, Intel Xeon).", "r²SCAN relaxation, 127 runs (167 atoms): 89 to 947 s each on 16 vCPUs (AMD EPYC, Intel Xeon).", "HSE06 single point, 4 runs (167 atoms): 550 to 1,149 s each on 16 vCPUs (AMD EPYC, Intel Xeon)."]}